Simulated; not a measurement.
{"material": "amorphous SiO₂/largely crystalline HfO₂ with an oxide layer of 75% Y and 25% Gd", "family": "dipole layers between amorphous silica and largely crystalline hafnia", "design": {"dopant": "Y", "codopant": "Gd", "share": 25}, "added_cations_1e14_per_cm2": {"Gd": 1.81, "Y": 5.44}, "method": "Learned potentials made this structure. NEP89 quenched the two films, and PET-MAD relaxed them, and then, with every mass set to 25 u, melted the middle of the stack at 5000 K, held it at 3200 K for 4.5 ps, cooled it to 1400 K in 9 ps and then to 100 K, and relaxed it. r²SCAN in VASP at 420 eV (PAW, Γ point, dipole correction) then relaxed it for up to 12 steps, towards 0.12 eV/Å. Atoms tagged 0 stayed where the potentials put them, and those tagged 2 moved as one body. A threshold shift is the vacuum step of a blank, which is the same stack with a layer of HfO₂, less this stack's. The learned potential is poor for open 4f shells, so it melted Y in place of Gd, and only the DFT relaxation tells the two apart. There Gd is trivalent, with its 4f electrons held in the core, so their levels are left out of the gap. Our DFT code has no PAW file of Eu, Gd or Yb with 4f in the core, so VASP calculated these cells. The undoped ones are our DFT code's.", "check_against_measurements": "This method missed its check: for six elements, differences between mean shifts were 0.32 V off, where 0.25 was allowed and predicting no change gives 0.44. That supports a large change's direction, and not its size. The other quantities are unchecked. Measured with Gd alone, in other stacks: about −0.35 V from a cap of unknown dose, though +0.11 V without the gate's silicon overlayer (Caraveo-Frescas et al., Applied Physics Letters, 2012). Measured with Y alone, in other stacks: −0.14 V for 0.1 nm of its oxide, and −0.22 V for 0.7 nm (Zheng et al., IEEE Transactions on Electron Devices, 2022).", "limits": "There is no silicon channel, gate metal or fixed charge, and the layer was put at the interface by hand. The potentials have no explicit long-range electrostatics. PET-MAD's energies favour large dipoles more than r²SCAN's do, so it probably exaggerates differences between layers. The slab's free faces can set its gap. The melt's height is fixed by an assumed volume for each oxide, which the added thickness mostly repeats.", "note": "This is one small glass. Its step scatters from glass to glass by 0.6 to 1.2 V, depending on the layer, so only the mean of many is a prediction. A state's shares are of its weight inside VASP's PAW spheres, and another division would give other shares.", "zero_of_the_shifts": "The blank only adds HfO₂ to HfO₂, which should shift nothing, yet its vacuum step lies 0.26 ± 0.05 V from that of the stack with no layer, for an unknown cause. So the zero of these shifts is unsure by about that much, and those from the blank were mostly more negative than the measured ones.", "threshold_shift_of_all_cells_V": {"mean": -0.417, "standard_error": 0.066, "cells": 128, "mean_from_the_stack_with_no_layer": -0.152}, "r2SCAN": {"vacuum_step_hafnia_less_silica_eV": -0.209, "slab_gap_eV": 3.88, "highest_filled_state_shares": {"O": 0.94, "Si": 0.0, "Hf": 0.06, "Gd": 0.0, "Y": 0.0}, "lowest_empty_state_shares": {"O": 0.17, "Si": 0.0, "Hf": 0.81, "Gd": 0.01, "Y": 0.01}, "threshold_shift_V": -1.645, "largest_force_left_eV_per_angstrom": 0.207, "dopants": {"Gd": {"effective_coordination_number": 4.69, "oxygen_bond_angstrom": 2.303, "share_of_its_oxygens_on_Si": 0.5, "share_of_its_oxygens_on_Hf": 0.6}, "Y": {"effective_coordination_number": 5.84, "oxygen_bond_angstrom": 2.289, "share_of_its_oxygens_on_Si": 0.48, "share_of_its_oxygens_on_Hf": 0.59}}, "Si_O_Si_bridges": 40, "oxygens_on_one_Si": 15, "O_O_bonds": 0}, "structure_from_the_learned_potentials": {"cell_angstrom": [10.5, 10.5, 29.0], "elements": "O O O O O O O O O O Si O O Si O Si O Si Si Si O O Si O Si Si O O O O O O O O O Si Si Si Si O O O O Si Si Si Si O O O O O O Si O Si Si Si O Si Si O O O Si O O O O O O O Hf O O Hf O O O Hf Hf O Hf O Hf Hf Hf Hf O Hf O O Hf O O O Hf Hf Hf O O O O O O O O O O O O Hf Hf O Hf Hf O O O Hf O O Hf O O O O O Hf O O O O O O Hf O O Hf O O O O Hf O Gd O Y O O Y O O Y O O Gd O Y O O Y O Y", "tags": "00000010100110011001011100111000000101111111001101010010101110101011111111121122221111221121212211222221111222121122121111112121212212212211222211111111111111111111", "positions_angstrom": [[5.554, 1.892, 6.134], [6.562, 4.452, 5.626], [10.26, 9.547, 7.571], [0.335, 1.472, 8.69], [4.855, 10.169, 7.498], [3.696, 0.195, 5.158], [8.477, 5.068, 11.523], [0.95, 10.071, 5.244], [1.264, 8.83, 15.031], [6.982, 8.707, 7.599], [5.445, 3.518, 6.428], [7.302, 4.345, 14.398], [3.711, 2.17, 12.221], [2.313, 3.588, 6.062], [0.058, 5.784, 7.837], [3.342, 7.167, 9.309], [3.954, 8.299, 13.481], [0.138, 5.9, 6.222], [1.889, 1.726, 8.294], [6.716, 5.884, 14.362], [4.656, 7.613, 8.403], [1.786, 7.698, 8.92], [0.578, 5.096, 14.287], [7.926, 3.452, 9.358], [2.177, 0.62, 5.618], [10.296, 10.442, 8.9], [6.028, 3.895, 12.14], [1.932, 0.112, 13.021], [8.76, 0.674, 9.166], [8.821, 9.131, 5.541], [3.919, 3.954, 5.97], [5.776, 3.847, 8.018], [0.394, 7.495, 5.872], [2.238, 0.575, 7.226], [6.264, 9.827, 5.358], [6.621, 10.318, 10.961], [7.304, 8.705, 5.986], [2.569, 2.118, 11.14], [1.167, 6.141, 9.003], [3.288, 5.776, 12.663], [8.059, 9.633, 11.244], [6.39, 5.566, 10.101], [1.637, 7.967, 12.5], [3.176, 7.349, 12.388], [7.601, 5.665, 6.068], [6.919, 4.729, 8.822], [9.541, 9.092, 11.438], [5.979, 0.033, 12.411], [7.612, 5.646, 7.69], [3.667, 7.594, 10.835], [9.173, 5.46, 5.621], [10.127, 9.598, 12.901], [2.057, 3.175, 7.609], [10.387, 9.056, 6.029], [0.077, 9.653, 10.281], [5.102, 0.3, 6.014], [6.848, 5.204, 11.637], [5.566, 8.991, 8.364], [2.766, 5.604, 9.072], [1.177, 9.218, 13.437], [8.213, 1.966, 10.055], [7.103, 7.134, 5.531], [6.555, 6.331, 12.782], [1.957, 2.213, 5.195], [9.829, 5.955, 11.513], [1.336, 4.87, 5.712], [5.788, 9.452, 9.889], [9.428, 7.504, 11.382], [1.141, 2.587, 11.477], [0.386, 5.655, 10.331], [2.855, 1.64, 9.636], [6.716, 1.379, 10.456], [7.576, 8.194, 16.575], [5.772, 8.842, 15.934], [8.259, 7.393, 20.26], [1.325, 7.248, 22.31], [8.428, 1.974, 20.067], [5.103, 2.44, 17.748], [8.324, 5.882, 23.786], [10.075, 4.582, 23.415], [4.827, 1.998, 22.313], [4.827, 5.879, 23.782], [10.14, 0.844, 19.731], [3.618, 3.79, 15.713], [1.943, 10.494, 16.747], [6.682, 8.782, 19.794], [6.573, 9.831, 23.412], [6.577, 4.586, 23.413], [9.943, 5.143, 15.509], [9.932, 8.196, 19.592], [6.573, 8.359, 22.02], [0.878, 9.682, 20.069], [1.324, 1.997, 22.314], [1.54, 7.29, 20.081], [1.323, 8.688, 23.835], [8.323, 0.629, 23.789], [4.876, 4.434, 17.068], [2.723, 5.965, 18.976], [10.073, 9.833, 23.413], [3.076, 3.108, 22.028], [10.075, 3.109, 22.027], [8.322, 8.688, 23.832], [4.828, 3.439, 23.839], [6.663, 7.723, 18.219], [0.048, 0.246, 17.819], [7.582, 1.978, 17.152], [4.038, 6.293, 17.529], [4.821, 0.629, 23.785], [10.075, 8.358, 22.023], [3.075, 8.36, 22.023], [1.349, 1.974, 20.102], [8.324, 7.247, 22.308], [3.191, 2.083, 19.174], [0.035, 5.674, 12.919], [4.824, 7.247, 22.308], [3.076, 4.582, 23.415], [6.288, 10.493, 18.699], [1.325, 5.878, 23.783], [7.737, 6.862, 15.125], [6.625, 1.848, 19.116], [8.762, 2.142, 14.613], [2.278, 1.903, 17.352], [8.33, 3.821, 16.114], [4.662, 8.157, 20.123], [8.326, 3.44, 23.839], [8.725, 9.777, 19.68], [10.072, 5.83, 21.827], [3.38, 4.112, 18.75], [8.325, 1.996, 22.315], [4.928, 2.056, 20.226], [1.324, 3.436, 23.842], [3.067, 0.581, 21.828], [3.624, 10.273, 15.687], [3.075, 5.832, 21.828], [10.07, 0.58, 21.829], [2.796, 9.09, 19.824], [4.824, 8.687, 23.836], [6.572, 0.581, 21.828], [9.381, 1.045, 16.351], [2.208, 8.446, 17.653], [1.322, 0.628, 23.787], [6.576, 5.831, 21.825], [6.577, 3.11, 22.025], [3.073, 9.834, 23.413], [0.64, 0.897, 15.344], [3.975, 7.796, 15.715], [5.485, 1.671, 14.504], [4.126, 0.152, 13.511], [9.935, 2.942, 17.041], [6.876, 4.62, 17.164], [5.783, 0.579, 16.38], [1.228, 5.558, 17.858], [3.284, 0.091, 18.677], [7.053, 2.17, 13.056], [9.473, 7.847, 17.652], [8.882, 2.038, 11.577], [4.095, 4.108, 13.619], [8.076, 10.055, 16.092], [0.628, 7.166, 16.452], [5.227, 5.808, 15.054], [1.08, 3.551, 14.205], [0.113, 1.743, 13.225], [1.764, 5.928, 15.03], [1.46, 3.699, 16.528]]}, "structure_after_r2SCAN": {"cell_angstrom": [10.5, 10.5, 29.0], "elements": "O O O O O O O O O O Si O O Si O Si O Si Si Si O O Si O Si Si O O O O O O O O O Si Si Si Si O O O O Si Si Si Si O O O O O O Si O Si Si Si O Si Si O O O Si O O O O O O O Hf O O Hf O O O Hf Hf O Hf O Hf Hf Hf Hf O Hf O O Hf O O O Hf Hf Hf O O O O O O O O O O O O Hf Hf O Hf Hf O O O Hf O O Hf O O O O O Hf O O O O O O Hf O O Hf O O O O Hf O Gd O Y O O Y O O Y O O Gd O Y O O Y O Y", "tags": "00000010100110011001011100111000000101111111001101010010101110101011111111121122221111221121212211222221111222121122121111112121212212212211222211111111111111111111", "positions_angstrom": [[5.554, 1.892, 6.134], [6.562, 4.452, 5.626], [10.26, 9.547, 7.571], [0.335, 1.472, 8.69], [4.855, 10.169, 7.498], [3.696, 0.195, 5.158], [8.442, 5.101, 11.472], [0.95, 10.071, 5.244], [1.294, 8.934, 14.931], [6.982, 8.707, 7.599], [5.445, 3.518, 6.428], [7.313, 4.393, 14.327], [3.73, 2.171, 12.152], [2.313, 3.588, 6.062], [0.058, 5.784, 7.837], [3.33, 7.182, 9.282], [3.92, 8.342, 13.402], [0.138, 5.9, 6.222], [1.889, 1.726, 8.294], [6.714, 5.926, 14.294], [4.656, 7.613, 8.403], [1.777, 7.711, 8.877], [0.632, 5.171, 14.204], [7.939, 3.47, 9.321], [2.177, 0.62, 5.618], [10.296, 10.442, 8.9], [6.001, 3.94, 12.07], [1.946, 0.165, 12.853], [8.76, 0.681, 9.117], [8.821, 9.131, 5.541], [3.919, 3.954, 5.97], [5.776, 3.847, 8.018], [0.394, 7.495, 5.872], [2.238, 0.575, 7.226], [6.264, 9.827, 5.358], [6.629, 10.351, 10.931], [7.304, 8.705, 5.986], [2.586, 2.098, 11.086], [1.162, 6.155, 8.997], [3.24, 5.807, 12.555], [8.067, 9.675, 11.19], [6.37, 5.608, 10.054], [1.608, 8.009, 12.422], [3.145, 7.386, 12.325], [7.601, 5.665, 6.068], [6.919, 4.729, 8.822], [9.53, 9.116, 11.412], [6.018, 0.072, 12.387], [7.612, 5.646, 7.69], [3.649, 7.658, 10.785], [9.173, 5.46, 5.621], [10.114, 9.636, 12.862], [2.057, 3.175, 7.609], [10.387, 9.056, 6.029], [0.091, 9.663, 10.271], [5.102, 0.3, 6.014], [6.813, 5.256, 11.592], [5.566, 8.991, 8.364], [2.758, 5.616, 9.072], [1.184, 9.291, 13.335], [8.221, 1.98, 10.004], [7.103, 7.134, 5.531], [6.511, 6.383, 12.723], [1.957, 2.213, 5.195], [9.791, 5.991, 11.472], [1.336, 4.87, 5.712], [5.79, 9.466, 9.879], [9.391, 7.534, 11.331], [1.178, 2.662, 11.354], [0.374, 5.686, 10.318], [2.88, 1.58, 9.6], [6.72, 1.403, 10.401], [7.606, 8.301, 16.35], [5.801, 8.939, 15.697], [8.207, 7.492, 19.991], [1.269, 7.349, 22.024], [8.4, 2.063, 19.826], [5.09, 2.498, 17.554], [8.269, 5.983, 23.5], [10.02, 4.684, 23.129], [4.772, 2.1, 22.027], [4.772, 5.98, 23.496], [10.096, 0.936, 19.469], [3.573, 3.919, 15.671], [1.937, 10.574, 16.568], [6.636, 8.843, 19.534], [6.518, 9.932, 23.126], [6.522, 4.687, 23.127], [10.023, 5.13, 15.452], [9.893, 8.301, 19.385], [6.518, 8.46, 21.734], [0.857, 9.783, 19.822], [1.268, 2.098, 22.028], [1.461, 7.377, 19.848], [1.268, 8.789, 23.549], [8.267, 0.731, 23.504], [4.868, 4.511, 16.99], [2.764, 5.964, 18.978], [10.017, 9.934, 23.127], [3.02, 3.209, 21.743], [10.02, 3.21, 21.741], [8.266, 8.789, 23.546], [4.773, 3.54, 23.554], [6.632, 7.82, 17.948], [0.036, 0.259, 17.59], [7.58, 2.031, 16.962], [4.04, 6.341, 17.525], [4.766, 0.73, 23.499], [10.02, 8.46, 21.737], [3.019, 8.461, 21.737], [1.286, 2.067, 19.854], [8.269, 7.348, 22.022], [3.154, 2.106, 18.989], [-0.027, 5.732, 12.886], [4.768, 7.348, 22.022], [3.02, 4.684, 23.129], [6.266, 10.574, 18.497], [1.27, 5.979, 23.498], [7.787, 6.896, 14.996], [6.598, 1.935, 18.915], [8.808, 2.261, 14.483], [2.25, 1.963, 17.177], [8.337, 3.873, 16.044], [4.609, 8.173, 19.873], [8.27, 3.541, 23.554], [8.687, 9.87, 19.428], [10.017, 5.931, 21.542], [3.377, 4.125, 18.639], [8.27, 2.097, 22.029], [4.893, 2.116, 19.99], [1.269, 3.538, 23.557], [3.012, 0.682, 21.543], [3.636, 10.361, 15.554], [3.019, 5.933, 21.543], [10.015, 0.682, 21.544], [2.742, 9.142, 19.555], [4.769, 8.788, 23.55], [6.516, 0.682, 21.543], [9.383, 1.11, 16.157], [2.216, 8.564, 17.473], [1.266, 0.729, 23.501], [6.521, 5.932, 21.539], [6.522, 3.211, 21.74], [3.018, 9.935, 23.127], [0.644, 0.977, 15.152], [3.997, 7.846, 15.655], [5.449, 1.795, 14.383], [4.144, 0.18, 13.414], [9.926, 2.949, 16.969], [6.875, 4.64, 17.088], [5.78, 0.65, 16.224], [1.29, 5.636, 17.776], [3.283, 0.154, 18.468], [7.056, 2.258, 12.996], [9.454, 7.934, 17.442], [8.904, 2.07, 11.507], [4.012, 4.113, 13.561], [8.078, 10.152, 15.861], [0.681, 7.24, 16.376], [5.246, 5.854, 15.024], [1.214, 3.654, 14.065], [0.129, 1.856, 13.116], [1.79, 6.065, 14.91], [1.431, 3.798, 16.478]]}, "run_times": ["melt and quench of 2 cells with the learned potential PET-MAD, 64 runs (164 atoms): 2,762 to 4,802 s each on 4 vCPUs (AMD EPYC, Intel Xeon).", "r²SCAN relaxation in VASP, 128 runs (164 atoms): 996 to 7,577 s each on 16 vCPUs (AMD EPYC, Intel Xeon).", "HSE06 single point in VASP, 4 runs (164 atoms): 1,537 to 2,194 s each on 16 vCPUs (AMD EPYC, Intel Xeon)."]}